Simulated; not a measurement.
{"subject": "A step of wet etching: the Si–O bond of Si(OSiH₃)F₂–OSiH₃, attacked in water by H₃PO₄, with 3 further water molecules", "context": "The cluster is a free molecule that stands for one site of SiO₂, with no lattice to hold it. The etchant is met in hot phosphoric acid. Clusters and etchants are crossed systematically, so this needn't be a workable etch, and one step's rate isn't a film's etch rate.", "cluster_smiles": "F[Si:1](F)(O[SiH3])[O:2][SiH3]", "etchant_smiles": "[OH:3]P(O)(O)=O", "numbered_atoms": "1 is the centre, 2 leaves it, and 3 or an atom like it attacks. Protons on N, O, S and halogens are free to move, so the names are of the starting forms.", "total_charge": 0, "method": {"search": "A learned potential (OrbMol-v2), with a correction for the solvent that we fitted to DFT, searched at random for the complexes, intermediates and saddles, with protons passing directly or by way of the other molecules. It kept only paths on which the named etchant breaks the named bond, though a water may bind the centre too, and which leave the cluster's other bonds whole. So an attack by another of the molecules, on another bond or on a capping group may be faster. Most of that search ran on a quicker network that we taught to copy the potential, which then refined the lowest. All structures are closed shells, so no path by way of radicals, or of the solid's own electrons and holes, was searched.", "structures_and_vibrations": "B3LYP-D4 in PySCF, in a C-PCM continuum of water with SMD's radii (but at least 2 Å for metals), then converged the lowest candidates, followed each saddle downhill to both its ends by relaxations in short steps, and gave the vibrations, by differences of its forces. Its basis is def2-SVP on H to F, and def2-TZVP on heavier atoms without the main groups' f functions, with diffuse functions on N, chalcogens and halogens. Every structure, vibration and energy here is from DFT or beyond. ", "energies": "Final energies are single points by PySCF, in the def2-TZVPD basis with density fitting, in SMD's continuum of water at 25 °C, with SMD18's radii for Br and I and at least 2 Å for each metal. Elements past Kr have def2's scalar-relativistic core potentials, and there is no other relativity, no spin–orbit coupling and no counterpoise correction. The second continuum is C-PCM, with 1.2 times the van der Waals radii (1.32 Å for H, and at least 2.4 Å for metals) and no surface tensions. The values in a vacuum are on the same structures. There most ions with two or more negative charges don't bind their last electrons, which only the basis holds in. CCSD(T) is a composite estimate of its basis limit in a vacuum, with ωB97M-V's solvation energy added: Hartree–Fock in quadruple zeta, MP2's correlation extrapolated from triple and quadruple zeta (both by PySCF), and Psi4's DLPNO-CCSD(T) less its local MP2 in triple zeta, with its normal cut-offs, but for a tight one on pairs and looser ones on triples. The bases are jun-cc-pV(n+d)Z for H, B to F and Al to Cl, cc-pwCVnZ for the d block, and aug-cc-pwCVnZ less its highest diffuse shell for the heavier p block, with core potentials from Cu on. The d block's outer cores and the heavier p block's d shells are correlated, and other cores are frozen. On 14 small reactions of ours, the local approximation was 0.014 eV (0.6% of their mean size) from canonical CCSD(T) on average, and at most 0.04 eV (3%), and bound every complex a little too weakly.", "charges_and_bond_orders": "Charges, Wiberg's bond orders (both in intrinsic atomic orbitals) and frontier levels are ωB97M-V's in SMD. Atoms are numbered by their lines in that point's own structure, and angles are in degrees.", "free_energies": "A free energy adds to each method's energy the zero-point and thermal terms of a rigid rotor and harmonic oscillator, with Grimme's free-rotor entropy for soft modes, at 1 mol/L. Each state is the lowest arrangement that was found for it, with no symmetry number or entropy of conformers, so values are for one bond. Changes of conformer and of hydrogen bonds, the moves of protons away from an intermediate's centre or within the reactants' and products' complexes, and a metal's uptake of water are all taken to be fast.", "barriers_and_rates": "The barrier is the largest rise in free energy along the path, from the separate reactants, their complex, or any intermediate that is reached before that rise's top. B3LYP-D4, with estimated thermal terms, judges which minima off the path are so reached. But where such a minimum seemed deep enough to raise the barrier, and its way in lay within about 30 kJ/mol of that top, ωB97M-V at 25 °C settles it for all methods. Every method's barrier is along the path that is lowest by ωB97M-V, which needn't be its own lowest. Rates are Eyring's, with no tunnelling or recrossing. The continuum is that of pure water at 25 °C at every temperature, which is a rough stand-in for a hot or concentrated bath, and its own entropy is counted in the energy. Bringing molecules together costs a gas's entropy here, so a barrier from the separate reactants probably grows too fast with temperature, by roughly 15 kJ/mol in 100 K, and these rates give no reliable activation energy."}, "known_errors": "These calculations missed their check against measurements, in every method. On 31 measured rates of molecules in water, ωB97M-V's barriers are 13 kJ/mol (17%) off on average, which is over a hundredfold in rate. It orders 49 of 53 clearly different pairs of molecules' rates rightly, but its differences are about as far off as the measured ones are large. Against 19 etch rates of Si, Ge and their compounds, each taken as one site's barrier, it's 27 kJ/mol (30%) off, and orders only 16 of 21 clear pairs rightly, so it doesn't predict selectivities. Its 22 activation energies are 30 kJ/mol (51%) too low on average. No molecule tested an oxidation, fluoride's attack on Si, or any bond of Si or Ge but Si–O, and nothing tested HfO₂, ZrO₂, a low-k film or any III–V compound but AlN. For Si–O bonds, ωB97M-V's barriers are 13 kJ/mol (19%) too high on average for four methylsiloxanes with H₃O⁺ and OH⁻, but 30 (30%) too low against six etch rates of silica. In our own tests, three new searches in place of the one, with an earlier and less thorough way of following them up, moved 102 barriers by 4 kJ/mol (6%) on average, 13 of them by over 10, and by at most 26. Converging and vibrating the structures again in a triple-zeta basis on every atom moved 21 smaller cases' barriers by 1.2 kJ/mol (1.4%) on average, and by at most 4. The forces leave out the grid's response. Adding it, on a finer grid, moved 34 structures' free energies by 0.3 kJ/mol on average (0.4% of a typical barrier), and by at most 3.", "separate_reactants": {"about": "The zero of every level is the cluster alone at 1 mol/L, and the etchant together with its waters at 1 mol/L, each in the continuum.", "cluster": {"centre": "Si2", "centre's_charge": 2.09, "centre's_neighbours": [{"atoms": "Si2–O6", "group": "O(Si), which leaves", "length_ang": 1.59, "bond_order": 0.78, "charge": -1.02, "hydrogen_bonds_accepted": 0}, {"atoms": "Si2–F1", "group": "F", "length_ang": 1.597, "bond_order": 0.64, "charge": -0.58, "hydrogen_bonds_accepted": 0, "angle_from_the_leaving_atom": 109}, {"atoms": "Si2–F3", "group": "F", "length_ang": 1.596, "bond_order": 0.64, "charge": -0.58, "hydrogen_bonds_accepted": 0, "angle_from_the_leaving_atom": 109}, {"atoms": "Si2–O4", "group": "O(Si)", "length_ang": 1.589, "bond_order": 0.78, "charge": -1.02, "hydrogen_bonds_accepted": 0, "angle_from_the_leaving_atom": 115}], "highest_filled_eV": -11.351, "lowest_empty_eV": 0.655, "imaginary_modes_counted_as_real_per_cm": ["36i"]}, "etchant_with_its_waters": {"molecules": "H₃PO₄ + 3 H₂O", "highest_filled_eV": -11.023, "imaginary_modes_counted_as_real_per_cm": ["14i"]}}, "mechanism": "associative: the centre takes a new group, and the bond breaks afterwards", "lowest_path_found": [{"point": "the reactants' complex", "molecules": "Si₃H₆O₂F₂ + H₃PO₄ + 3 H₂O", "free_energy_at_25_C_kJ_per_mol": {"ωB97M-V": 25.0, "PBE0-D3(BJ)": 26.0, "r²SCAN-D4": 21.6, "LC-ωPBE-D3(BJ)": 27.0, "CCSD(T)": 35.0, "ωB97M-V in C-PCM": 23.8}, "energy_without_thermal_terms_by_ωB97M-V_kJ_per_mol": -45.6, "centre": "Si2", "centre's_charge": 2.06, "centre's_neighbours": [{"atoms": "Si2–O6", "group": "O(Si), which leaves", "length_ang": 1.59, "bond_order": 0.78, "charge": -1.01, "hydrogen_bonds_accepted": 0}, {"atoms": "Si2–F1", "group": "F", "length_ang": 1.609, "bond_order": 0.61, "charge": -0.56, "hydrogen_bonds_accepted": 1, "angle_from_the_leaving_atom": 111}, {"atoms": "Si2–F3", "group": "F", "length_ang": 1.601, "bond_order": 0.64, "charge": -0.58, "hydrogen_bonds_accepted": 0, "angle_from_the_leaving_atom": 106}, {"atoms": "Si2–O4", "group": "O(Si)", "length_ang": 1.591, "bond_order": 0.78, "charge": -1.01, "hydrogen_bonds_accepted": 0, "angle_from_the_leaving_atom": 118}]}, {"point": "saddle 1", "what": "Between the two ends of its descents, Si2–O11 forms.", "unstable_mode_per_cm": "113i", "that_mode_mostly_changes": ["Si2–O11"], "free_energy_at_25_C_kJ_per_mol": {"ωB97M-V": 24.5, "PBE0-D3(BJ)": 29.1, "r²SCAN-D4": 26.5, "LC-ωPBE-D3(BJ)": 23.9, "CCSD(T)": 39.5, "ωB97M-V in C-PCM": 33.2}, "energy_without_thermal_terms_by_ωB97M-V_kJ_per_mol": -44.3, "note": "By ωB97M-V, with the thermal terms, it lies under a neighbouring minimum, and so is no barrier from that side.", "centre": "Si2", "centre's_charge": 2.0, "centre's_neighbours": [{"atoms": "Si2–O6", "group": "O(Si), which leaves", "length_ang": 1.614, "bond_order": 0.75, "charge": -1.01, "hydrogen_bonds_accepted": 0}, {"atoms": "Si2–F1", "group": "F", "length_ang": 1.616, "bond_order": 0.61, "charge": -0.57, "hydrogen_bonds_accepted": 1, "angle_from_the_leaving_atom": 116}, {"atoms": "Si2–F3", "group": "F", "length_ang": 1.635, "bond_order": 0.58, "charge": -0.61, "hydrogen_bonds_accepted": 0, "angle_from_the_leaving_atom": 99}, {"atoms": "Si2–O4", "group": "O(Si)", "length_ang": 1.616, "bond_order": 0.75, "charge": -1.01, "hydrogen_bonds_accepted": 0, "angle_from_the_leaving_atom": 120}, {"atoms": "Si2–O11", "group": "O(P)", "length_ang": 2.246, "bond_order": 0.21, "charge": -0.99, "hydrogen_bonds_accepted": 0, "angle_from_the_leaving_atom": 83}]}, {"point": "intermediate 1", "what": "an adduct", "molecules": "Si₃H₉PO₆F₂ + 3 H₂O", "free_energy_at_25_C_kJ_per_mol": {"ωB97M-V": 28.3, "PBE0-D3(BJ)": 27.5, "r²SCAN-D4": 20.8, "LC-ωPBE-D3(BJ)": 26.3, "CCSD(T)": 44.9, "ωB97M-V in C-PCM": 29.6}, "energy_without_thermal_terms_by_ωB97M-V_kJ_per_mol": -45.1, "centre": "Si2", "centre's_charge": 1.97, "centre's_neighbours": [{"atoms": "Si2–O6", "group": "O(Si), which leaves", "length_ang": 1.66, "bond_order": 0.67, "charge": -1.01, "hydrogen_bonds_accepted": 1}, {"atoms": "Si2–F1", "group": "F", "length_ang": 1.688, "bond_order": 0.52, "charge": -0.62, "hydrogen_bonds_accepted": 0, "angle_from_the_leaving_atom": 93}, {"atoms": "Si2–F3", "group": "F", "length_ang": 1.64, "bond_order": 0.59, "charge": -0.59, "hydrogen_bonds_accepted": 0, "angle_from_the_leaving_atom": 119}, {"atoms": "Si2–O4", "group": "O(Si)", "length_ang": 1.642, "bond_order": 0.71, "charge": -1.02, "hydrogen_bonds_accepted": 0, "angle_from_the_leaving_atom": 120}, {"atoms": "Si2–O8", "group": "O(P)", "length_ang": 1.843, "bond_order": 0.44, "charge": -0.96, "hydrogen_bonds_accepted": 0, "angle_from_the_leaving_atom": 88}]}, {"point": "saddle 2", "what": "Between the two ends of its descents, H22 moves from O14 to O4.", "unstable_mode_per_cm": "567i", "that_mode_mostly_changes": ["O4–H22", "O14–H22"], "free_energy_at_25_C_kJ_per_mol": {"ωB97M-V": 50.8, "PBE0-D3(BJ)": 47.4, "r²SCAN-D4": 41.0, "LC-ωPBE-D3(BJ)": 46.7, "CCSD(T)": 66.9, "ωB97M-V in C-PCM": 56.7}, "energy_without_thermal_terms_by_ωB97M-V_kJ_per_mol": -23.5, "centre": "Si2", "centre's_charge": 1.97, "centre's_neighbours": [{"atoms": "Si2–O6", "group": "O(Si), which leaves", "length_ang": 1.642, "bond_order": 0.69, "charge": -1.01, "hydrogen_bonds_accepted": 0}, {"atoms": "Si2–F1", "group": "F", "length_ang": 1.709, "bond_order": 0.51, "charge": -0.6, "hydrogen_bonds_accepted": 1, "angle_from_the_leaving_atom": 92}, {"atoms": "Si2–F3", "group": "F", "length_ang": 1.623, "bond_order": 0.62, "charge": -0.59, "hydrogen_bonds_accepted": 0, "angle_from_the_leaving_atom": 121}, {"atoms": "Si2–O4", "group": "O(Si)", "length_ang": 1.813, "bond_order": 0.48, "charge": -0.91, "hydrogen_bonds_accepted": 1, "angle_from_the_leaving_atom": 88}, {"atoms": "Si2–O12", "group": "O(P)", "length_ang": 1.669, "bond_order": 0.63, "charge": -0.97, "hydrogen_bonds_accepted": 0, "angle_from_the_leaving_atom": 125}], "other_changing_bonds": [{"atoms": "O4–H22", "length_ang": 1.221, "bond_order": 0.4}, {"atoms": "O14–H22", "length_ang": 1.201, "bond_order": 0.43}]}, {"point": "intermediate 2", "what": "an adduct", "molecules": "Si₃H₉PO₆F₂ + 3 H₂O", "free_energy_at_25_C_kJ_per_mol": {"ωB97M-V": 50.4, "PBE0-D3(BJ)": 49.8, "r²SCAN-D4": 45.6, "LC-ωPBE-D3(BJ)": 48.1, "CCSD(T)": 64.1, "ωB97M-V in C-PCM": 54.3}, "energy_without_thermal_terms_by_ωB97M-V_kJ_per_mol": -28.8, "note": "It's the same molecule as intermediate 3, but for its conformer and any protons away from the centre, with a like group named as the one that leaves. So no saddle need be crossed between them.", "centre": "Si2", "centre's_charge": 1.99, "centre's_neighbours": [{"atoms": "Si2–O6", "group": "O(Si), which leaves", "length_ang": 1.635, "bond_order": 0.7, "charge": -1.01, "hydrogen_bonds_accepted": 0}, {"atoms": "Si2–F1", "group": "F", "length_ang": 1.691, "bond_order": 0.52, "charge": -0.6, "hydrogen_bonds_accepted": 1, "angle_from_the_leaving_atom": 94}, {"atoms": "Si2–F3", "group": "F", "length_ang": 1.617, "bond_order": 0.62, "charge": -0.58, "hydrogen_bonds_accepted": 0, "angle_from_the_leaving_atom": 121}, {"atoms": "Si2–O4", "group": "OH(Si)", "length_ang": 1.872, "bond_order": 0.42, "charge": -0.85, "hydrogen_bonds_accepted": 0, "angle_from_the_leaving_atom": 86}, {"atoms": "Si2–O12", "group": "O(P)", "length_ang": 1.657, "bond_order": 0.65, "charge": -0.97, "hydrogen_bonds_accepted": 0, "angle_from_the_leaving_atom": 125}]}, {"point": "intermediate 3", "what": "an adduct", "molecules": "Si₃H₉PO₆F₂ + 3 H₂O", "free_energy_at_25_C_kJ_per_mol": {"ωB97M-V": 55.1, "PBE0-D3(BJ)": 54.8, "r²SCAN-D4": 49.6, "LC-ωPBE-D3(BJ)": 54.1, "CCSD(T)": 67.6, "ωB97M-V in C-PCM": 56.9}, "energy_without_thermal_terms_by_ωB97M-V_kJ_per_mol": -22.0, "note": "It's the same molecule as intermediate 2, but for its conformer and any protons away from the centre, with a like group named as the one that leaves. So no saddle need be crossed between them.", "centre": "Si2", "centre's_charge": 1.99, "centre's_neighbours": [{"atoms": "Si2–O6", "group": "OH(Si), which leaves", "length_ang": 1.888, "bond_order": 0.4, "charge": -0.84, "hydrogen_bonds_accepted": 0}, {"atoms": "Si2–F1", "group": "F", "length_ang": 1.69, "bond_order": 0.52, "charge": -0.59, "hydrogen_bonds_accepted": 1, "angle_from_the_leaving_atom": 176}, {"atoms": "Si2–F3", "group": "F", "length_ang": 1.618, "bond_order": 0.62, "charge": -0.58, "hydrogen_bonds_accepted": 0, "angle_from_the_leaving_atom": 86}, {"atoms": "Si2–O4", "group": "O(Si)", "length_ang": 1.632, "bond_order": 0.71, "charge": -1.01, "hydrogen_bonds_accepted": 0, "angle_from_the_leaving_atom": 85}, {"atoms": "Si2–O12", "group": "O(P)", "length_ang": 1.655, "bond_order": 0.65, "charge": -0.98, "hydrogen_bonds_accepted": 0, "angle_from_the_leaving_atom": 90}]}, {"point": "saddle 3", "what": "Between the two ends of its descents, Si2–O6 breaks.", "unstable_mode_per_cm": "120i", "that_mode_mostly_changes": ["Si2–O6"], "free_energy_at_25_C_kJ_per_mol": {"ωB97M-V": 59.7, "PBE0-D3(BJ)": 60.1, "r²SCAN-D4": 54.8, "LC-ωPBE-D3(BJ)": 61.6, "CCSD(T)": 71.8, "ωB97M-V in C-PCM": 61.4}, "energy_without_thermal_terms_by_ωB97M-V_kJ_per_mol": -14.3, "centre": "Si2", "centre's_charge": 2.02, "centre's_neighbours": [{"atoms": "Si2–O6", "group": "OH(Si), which leaves", "length_ang": 2.257, "bond_order": 0.21, "charge": -0.86, "hydrogen_bonds_accepted": 0}, {"atoms": "Si2–F1", "group": "F", "length_ang": 1.641, "bond_order": 0.57, "charge": -0.59, "hydrogen_bonds_accepted": 1, "angle_from_the_leaving_atom": 175}, {"atoms": "Si2–F3", "group": "F", "length_ang": 1.602, "bond_order": 0.63, "charge": -0.56, "hydrogen_bonds_accepted": 0, "angle_from_the_leaving_atom": 79}, {"atoms": "Si2–O4", "group": "O(Si)", "length_ang": 1.601, "bond_order": 0.77, "charge": -1.01, "hydrogen_bonds_accepted": 0, "angle_from_the_leaving_atom": 83}, {"atoms": "Si2–O12", "group": "O(P)", "length_ang": 1.629, "bond_order": 0.69, "charge": -0.97, "hydrogen_bonds_accepted": 0, "angle_from_the_leaving_atom": 84}]}, {"point": "the products' complex", "molecules": "Si₂H₄PO₅F₂⁻ + SiH₄O + H₃O⁺ + 2 H₂O", "free_energy_at_25_C_kJ_per_mol": {"ωB97M-V": 46.8, "PBE0-D3(BJ)": 36.5, "r²SCAN-D4": 33.3, "LC-ωPBE-D3(BJ)": 42.3, "CCSD(T)": 57.0, "ωB97M-V in C-PCM": 53.2}, "energy_without_thermal_terms_by_ωB97M-V_kJ_per_mol": -24.1, "centre": "Si2", "centre's_charge": 2.08, "centre's_neighbours": [{"atoms": "Si2–O6", "group": "OH(Si), which leaves", "length_ang": 3.869, "bond_order": 0, "charge": -0.9, "hydrogen_bonds_accepted": 1}, {"atoms": "Si2–F1", "group": "F", "length_ang": 1.59, "bond_order": 0.65, "charge": -0.57, "hydrogen_bonds_accepted": 0}, {"atoms": "Si2–F3", "group": "F", "length_ang": 1.591, "bond_order": 0.65, "charge": -0.57, "hydrogen_bonds_accepted": 0}, {"atoms": "Si2–O4", "group": "O(Si)", "length_ang": 1.587, "bond_order": 0.79, "charge": -1.01, "hydrogen_bonds_accepted": 0}, {"atoms": "Si2–O12", "group": "O(P)", "length_ang": 1.615, "bond_order": 0.73, "charge": -0.98, "hydrogen_bonds_accepted": 0}]}], "barrier": {"at_25_C_kJ_per_mol": {"ωB97M-V": 59.7, "PBE0-D3(BJ)": 60.1, "r²SCAN-D4": 54.8, "LC-ωPBE-D3(BJ)": 61.6, "CCSD(T)": 71.8, "ωB97M-V in C-PCM": 61.4}, "range_over_the_methods_kJ_per_mol": 17.0, "that_range_as_percent_of_ωB97M-V's_barrier": 28, "by_ωB97M-V_it_runs": "from the separate reactants to saddle 3", "its_parts_by_ωB97M-V_kJ_per_mol": {"energy_in_a_vacuum": -101.4, "the_continuum": 87.1, "zero_point_energy": 9.7, "thermal_enthalpy": -4.5, "minus_T_times_entropy": 68.8}, "the_same_rise_by_the_structures'_B3LYP-D4_kJ_per_mol": 57.9}, "rates": [{"celsius": 25, "barrier_by_ωB97M-V_kJ_per_mol": 59.7, "log10_of_the_rate_per_second_with_1_mol_per_L_of_etchant": {"ωB97M-V": 2.3, "PBE0-D3(BJ)": 2.3, "r²SCAN-D4": 3.2, "LC-ωPBE-D3(BJ)": 2.0, "CCSD(T)": 0.2, "ωB97M-V in C-PCM": 2.0}, "log10_of_the_dilute_rate_constant_from_the_separate_reactants_by_ωB97M-V_L_per_mol_s": 2.3}, {"celsius": 80, "barrier_by_ωB97M-V_kJ_per_mol": 71.8, "log10_of_the_rate_per_second_with_1_mol_per_L_of_etchant": {"ωB97M-V": 2.2, "PBE0-D3(BJ)": 2.2, "r²SCAN-D4": 3.0, "LC-ωPBE-D3(BJ)": 2.0, "CCSD(T)": 0.4, "ωB97M-V in C-PCM": 2.0}}, {"celsius": 160, "barrier_by_ωB97M-V_kJ_per_mol": 89.2, "log10_of_the_rate_per_second_with_1_mol_per_L_of_etchant": {"ωB97M-V": 2.2, "PBE0-D3(BJ)": 2.1, "r²SCAN-D4": 2.8, "LC-ωPBE-D3(BJ)": 2.0, "CCSD(T)": 0.7, "ωB97M-V in C-PCM": 2.0}}], "net_reaction": {"about": "That bond's reaction with the neutral reagent, between separate molecules in the continuum with no explicit water, each at 1 mol/L but for water, which is pure. Against eight measured equilibria, ωB97M-V's net reactions are 28 kJ/mol (109%) too favourable for the four in which HF replaces a borate's OH, and 6 (47%) off on average for the rest.", "smiles": "F[Si](F)(O[SiH3])O[SiH3] + O=P(O)(O)O >> O=P(O)(O)O[Si](F)(F)O[SiH3] + O[SiH3]", "free_energy_at_25_C_kJ_per_mol": {"ωB97M-V": 22.4, "PBE0-D3(BJ)": 22.9, "r²SCAN-D4": 22.5, "LC-ωPBE-D3(BJ)": 22.6, "CCSD(T)": 23.3, "ωB97M-V in C-PCM": 24.5}, "energy_without_thermal_terms_by_ωB97M-V_kJ_per_mol": 15.6}, "other_saddles_or_held_points": {"about": "These are the structures' own B3LYP-D4 energies, with no thermal terms, above the reactants' complex. None is on the paths above.", "list": [{"between": ["intermediate 3", "intermediate 1"], "is_a_saddle": true, "energy_kJ_per_mol": 21.0, "changing_bonds_ang": ["O–H 1.21", "O–H 1.54", "O–H 1.20", "O–H 1.03"]}, {"between": ["the products' complex", "intermediate 1"], "is_a_saddle": true, "energy_kJ_per_mol": 32.8, "changing_bonds_ang": ["Si–O 2.26", "O–H 1.56"]}, {"between": ["intermediate 1", "an adduct"], "is_a_saddle": true, "energy_kJ_per_mol": 35.6, "changing_bonds_ang": ["Si–O 2.69", "O–H 1.41", "O–H 1.07"]}, {"between": ["an adduct", "an adduct"], "is_a_saddle": true, "energy_kJ_per_mol": 41.1, "changing_bonds_ang": ["O–H 1.13", "O–H 1.31"]}, {"between": ["the products' complex", "an adduct"], "is_a_saddle": true, "energy_kJ_per_mol": 45.6, "changing_bonds_ang": ["Si–O 2.43"]}]}, "starts_in_the_search": 9804, "series": ["Si–OSiH₃, with F or OSiH₃ on the centre, in which what changes is the number of OSiH₃ groups on the centre", "Si(OSiH₃)–OSiH₃, with OH or F on the centre, in which what changes is the number of F groups on the centre", "Si(OSiH₃)F₂–OSiH₃ with each etchant"], "structures_ang": {"the separate cluster": ["F 0.261 2.665 0.626", "Si -0.542 1.388 0.104", "F -1.991 1.951 -0.260", "O 0.155 0.840 -1.214", "Si 0.895 -0.224 -2.245", "O -0.681 0.331 1.283", "Si -0.407 -1.057 2.145", "H 0.279 -0.064 -3.579", "H 0.693 -1.600 -1.737", "H 2.336 0.105 -2.293", "H 0.588 -1.880 1.422", "H 0.105 -0.674 3.479", "H -1.691 -1.781 2.269"], "the reactants' complex": ["F 3.055 -1.083 -0.696", "Si 2.394 -0.243 -1.900", "F 3.553 -0.248 -3.004", "O 2.181 1.276 -1.478", "Si 1.710 2.415 -0.366", "O 1.167 -1.025 -2.541", "Si -0.302 -1.786 -2.402", "O 1.662 -1.883 1.614", "P 0.369 -0.992 1.434", "O 0.415 -0.014 2.658", "O -0.772 -2.033 1.677", "O 0.298 -0.292 0.122", "O -2.080 1.064 0.023", "O -3.115 -1.271 0.953", "O -1.262 1.941 2.482", "H 2.077 1.981 0.997", "H 0.262 2.667 -0.485", "H 2.456 3.647 -0.712", "H -0.266 -2.788 -1.319", "H -1.379 -0.798 -2.201", "H -0.508 -2.474 -3.699", "H 2.365 -1.682 0.967", "H -0.233 0.779 2.608", "H -1.717 -1.745 1.390", "H -1.198 0.652 -0.144", "H -2.301 1.579 -0.767", "H -2.912 -0.403 0.523", "H -3.465 -1.836 0.246", "H -1.641 1.795 1.581", "H -0.813 2.800 2.437"], "saddle 1": ["F 0.532 -2.215 -0.849", "Si -0.984 -1.737 -0.561", "F -1.684 -3.125 -1.067", "O -1.669 -0.715 -1.610", "Si -1.950 0.910 -1.791", "O -1.451 -1.755 0.984", "Si -1.431 -0.838 2.363", "O 1.462 2.253 0.236", "P 1.473 0.695 0.130", "O 2.296 0.210 1.371", "O 0.089 0.131 0.075", "O 2.364 0.342 -1.101", "O -0.612 3.257 1.407", "O 2.318 -2.390 1.534", "O 1.416 -0.024 -3.470", "H -3.033 1.009 -2.798", "H -0.755 1.612 -2.304", "H -2.408 1.516 -0.522", "H -0.069 -0.749 2.927", "H -1.986 0.511 2.117", "H -2.306 -1.553 3.323", "H 0.657 2.650 0.721", "H 2.322 -0.800 1.483", "H 1.922 0.225 -2.012", "H -1.337 2.614 1.324", "H -0.485 3.366 2.363", "H 1.792 -2.707 2.286", "H 1.811 -2.656 0.747", "H 0.906 0.737 -3.793", "H 0.799 -0.773 -3.515"], "intermediate 1": ["F 2.205 -1.038 2.448", "Si 0.861 -0.465 1.603", "F -0.053 -1.650 2.272", "O 0.946 1.013 2.312", "Si 0.088 2.424 2.241", "O 1.576 -0.733 0.129", "Si 2.975 -1.529 -0.293", "O -0.656 0.083 0.710", "P -2.041 -0.452 0.395", "O -2.909 -0.698 1.682", "O -2.838 0.610 -0.377", "O -1.990 -1.811 -0.341", "O -1.496 2.226 -1.690", "O -0.689 -1.893 -2.494", "O 0.531 0.518 -2.134", "H -1.310 2.225 2.688", "H 0.098 2.990 0.871", "H 0.765 3.368 3.160", "H 4.168 -0.809 0.208", "H 2.995 -1.547 -1.773", "H 2.960 -2.916 0.223", "H -0.004 -2.580 -2.475", "H -2.589 -1.397 2.280", "H 1.283 0.777 -2.689", "H -0.682 1.690 -1.891", "H -2.278 1.336 -0.931", "H -1.435 -1.867 -1.230", "H -0.200 -1.031 -2.507", "H -1.195 2.950 -1.117", "H 0.915 0.207 -1.282"], "saddle 2": ["F -1.057 0.144 -2.078", "Si -1.172 -0.469 -0.487", "F -2.755 -0.756 -0.701", "O -1.288 -1.117 1.202", "Si -0.461 -2.463 1.780", "O -0.044 -1.625 -0.788", "Si 0.800 -2.250 -2.066", "O -0.594 2.201 2.360", "P 0.052 1.915 1.054", "O 1.403 1.152 1.240", "O 0.316 3.230 0.233", "O -0.845 1.056 0.106", "O 2.787 1.112 -0.922", "O -2.414 0.339 2.769", "O 0.688 2.340 -2.248", "H -0.922 -2.588 3.184", "H -0.836 -3.677 1.027", "H 1.001 -2.252 1.765", "H -0.126 -2.659 -3.148", "H 1.527 -3.431 -1.551", "H 1.768 -1.254 -2.582", "H -1.894 -0.437 2.014", "H 1.988 1.082 0.397", "H 0.465 3.049 -0.745", "H -1.782 1.124 2.766", "H 2.974 0.229 -1.276", "H 2.148 1.517 -1.554", "H -2.418 -0.026 3.671", "H 0.010 1.642 -2.363", "H 0.681 2.870 -3.060"], "intermediate 2": ["F -1.101 0.131 -2.072", "Si -1.166 -0.477 -0.496", "F -2.735 -0.836 -0.641", "O -1.224 -1.175 1.240", "Si -0.302 -2.487 1.808", "O -0.010 -1.601 -0.772", "Si 0.875 -2.226 -2.026", "O -0.659 2.218 2.373", "P -0.003 1.909 1.082", "O 1.345 1.143 1.286", "O 0.270 3.205 0.236", "O -0.892 1.030 0.136", "O 2.784 1.133 -0.839", "O -2.413 0.222 2.942", "O 0.705 2.320 -2.236", "H -0.738 -2.628 3.215", "H -0.638 -3.700 1.041", "H 1.137 -2.173 1.749", "H -0.027 -2.683 -3.108", "H 1.631 -3.371 -1.473", "H 1.812 -1.204 -2.546", "H -1.783 -0.631 1.951", "H 1.950 1.081 0.458", "H 0.444 3.011 -0.735", "H -3.318 0.458 2.684", "H 3.026 0.259 -1.183", "H 2.151 1.508 -1.494", "H -1.877 1.052 2.847", "H 0.017 1.643 -2.392", "H 0.738 2.871 -3.033"], "intermediate 3": ["F 2.487 0.882 0.496", "Si 1.001 0.721 -0.292", "F 0.647 2.274 -0.009", "O 1.665 0.166 -1.675", "Si 3.149 -0.285 -2.264", "O -0.636 0.643 -1.229", "Si -0.875 -0.127 -2.728", "O 0.411 -1.059 3.204", "P -0.510 -0.579 2.040", "O -1.295 0.656 2.315", "O -1.378 -1.845 1.749", "O 0.438 -0.389 0.799", "O -2.687 1.307 0.112", "O -3.286 -1.423 0.058", "O 2.727 0.061 3.149", "H 2.915 -0.797 -3.632", "H 3.729 -1.349 -1.413", "H 4.054 0.886 -2.305", "H -2.338 -0.049 -2.928", "H -0.170 0.612 -3.791", "H -0.435 -1.532 -2.642", "H 1.330 -0.605 3.241", "H -2.308 1.246 1.027", "H -2.155 -1.699 1.099", "H -1.481 0.976 -0.732", "H -3.068 2.193 0.008", "H -3.325 -0.444 -0.011", "H -4.161 -1.697 0.375", "H 2.799 0.829 3.738", "H 2.758 0.428 2.242"], "saddle 3": ["F 3.122 -0.049 0.512", "Si 1.701 0.024 -0.306", "F 2.221 -0.715 -1.630", "O 1.492 1.611 -0.314", "Si 0.865 2.912 -1.131", "O -0.165 0.032 -1.577", "Si -0.407 -0.842 -2.983", "O 0.637 -1.425 3.119", "P -0.193 -0.975 1.881", "O -0.891 0.330 2.014", "O -1.112 -2.205 1.631", "O 0.823 -0.944 0.666", "O -2.300 0.754 -0.244", "O -2.900 -1.911 -0.184", "O 2.937 -0.304 3.368", "H 1.608 4.098 -0.655", "H -0.572 3.058 -0.819", "H 1.065 2.735 -2.586", "H -0.131 -2.277 -2.746", "H -1.820 -0.655 -3.383", "H 0.499 -0.318 -4.027", "H 1.536 -0.952 3.255", "H -1.890 0.783 0.657", "H -1.847 -2.097 0.918", "H -0.994 0.343 -1.095", "H -2.679 1.628 -0.418", "H -2.918 -0.933 -0.299", "H -3.789 -2.158 0.114", "H 2.904 0.558 3.812", "H 3.201 -0.108 2.449"], "the products' complex": ["F 2.913 2.731 0.658", "Si 2.048 1.500 0.143", "F 3.096 0.529 -0.559", "O 0.964 1.984 -0.911", "Si -0.607 2.239 -1.396", "O 0.751 -1.812 -1.380", "Si 0.865 -1.396 -2.975", "O 0.940 -1.493 2.368", "P 0.210 -0.222 1.806", "O -0.524 -0.490 0.518", "O -0.573 0.398 2.929", "O 1.433 0.780 1.451", "O -2.850 1.281 2.510", "O 2.427 -2.654 0.585", "O -3.154 -0.006 0.373", "H -1.437 2.537 -0.211", "H -0.580 3.397 -2.316", "H -1.096 1.037 -2.100", "H -0.460 -1.469 -3.643", "H 1.406 -0.025 -3.148", "H 1.790 -2.376 -3.588", "H 1.530 -1.986 1.698", "H 0.199 -1.289 -0.732", "H -1.857 0.952 2.722", "H -2.821 2.236 2.325", "H -3.091 0.786 1.617", "H 2.431 -3.621 0.651", "H 1.909 -2.445 -0.231", "H -2.199 -0.283 0.337", "H -3.664 -0.822 0.498"]}, "run_times": ["search by a learned potential (OrbMol-v2) plus a model of solvation (30 atoms): 747 s on 32 vCPUs (Intel Xeon).", "convergence of saddles, with the descents to their ends, by B3LYP-D4 in C-PCM water, in PySCF, 9 runs (30 atoms): 343 to 2,318 s each on 16 vCPUs (AMD EPYC).", "relaxation of the lowest candidates by B3LYP-D4 in C-PCM water, in PySCF, 7 runs (30 atoms): 280 to 960 s each on 16 vCPUs (AMD EPYC, Intel Xeon).", "vibrations by B3LYP-D4 in C-PCM water, in PySCF, 9 runs (30 atoms): 828 to 1,130 s each on 32 vCPUs (AMD EPYC, Intel Xeon).", "def2-TZVPD single points in PySCF, in four functionals in SMD water, and in ωB97M-V also in C-PCM and a vacuum, 11 runs (30 atoms): 773 to 1,101 s each on 8 vCPUs (AMD EPYC, Intel Xeon).", "search by a learned potential (OrbMol-v2) plus a model of solvation, 4 runs (13 to 17 atoms): 125 to 428 s each on 16 vCPUs (AMD EPYC, Intel Xeon).", "relaxation of the lowest candidates by B3LYP-D4 in C-PCM water, in PySCF, 5 runs (6 to 17 atoms): 17 to 276 s each on 4 vCPUs (AMD EPYC, Intel Xeon).", "vibrations by B3LYP-D4 in C-PCM water, in PySCF, 4 runs (13 to 17 atoms): 110 to 302 s each on 16 vCPUs (AMD EPYC, Intel Xeon).", "def2-TZVPD single points in PySCF, in four functionals in SMD water, and in ωB97M-V also in C-PCM and a vacuum, 6 runs (6 to 17 atoms): 39 to 317 s each on 4 vCPUs (AMD EPYC, Intel Xeon).", "search by a learned potential (OrbMol-v2) plus a model of solvation, 2 runs (6 to 8 atoms): 18 to 161 s each on 4 vCPUs (AMD EPYC).", "vibrations by B3LYP-D4 in C-PCM water, in PySCF, 2 runs (6 to 8 atoms): 21 to 79 s each on 4 vCPUs (AMD EPYC).", "relaxation of the lowest candidates by B3LYP-D4 in C-PCM water, in PySCF (15 atoms): 228 s on 8 vCPUs (AMD EPYC)."]}